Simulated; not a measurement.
{"formula": "BaV2O6·H2O", "space_group": "P2_12_12_1", "property": "the band gap in LAK, TASK, mTASK or HLE17, semilocal stand-ins for a hybrid", "method": {"name": "a meta-GGA made for gaps, starting from the crystal as relaxed in r²SCAN", "program": "VASP 6.6.1", "settings": {"functional": "LAK"}, "run_in": "LAK", "in_general": "Each meta-GGA is self-consistent on the ground state's structure and magnetic order, without spin–orbit coupling. Against measured gaps, our mean signed errors for s–p semiconductors and for insulators over 4.5 eV were: TASK +0.1 and −0.5 eV, mTASK +0.4 and +0.5, LAK −0.2 and −2.4, HLE17 −0.3 and −1.7, and r²SCAN −0.6 and −2.5. All were low for oxides with empty d shells, and TASK averaged −0.7 in oxides and fluorides. VASP gives the levels, and our own scripts find the band edges. Any check in GPAW calls Libxc through a wrapper of our own for LAK and HLE17, and makes some of its PAW files afresh."}, "values": {"band_gap_in_LAK_in_eV": 3.63, "excess_of_the_least_direct_gap_over_the_band_gap_in_LAK_in_eV": 0.04}, "structure": {"cell": {"a": 7.39, "b": 8.996, "c": 9.797}, "sites": [["Ba", "4a", 0.237, 0.1051, 0.4737], ["V", "4a", 0.0308, 0.7708, 0.6769], ["V", "4a", 0.2215, 0.4971, 0.4918], ["O", "4a", 0.0075, 0.2373, 0.6607], ["O", "4a", 0.0558, 0.5956, 0.5911], ["O", "4a", 0.1023, 0.3818, 0.3954], ["O", "4a", 0.1051, 0.8598, 0.3353], ["O", "4a", 0.1419, 0.6041, 0.0848], ["O", "4a", 0.1573, 0.3734, 0.8896], ["O", "4a", 0.2139, 0.8733, 0.6705], ["H", "4a", 0.0156, 0.8719, 0.2628], ["H", "4a", 0.152, 0.7599, 0.3258]], "relaxed_in": "r²SCAN", "starting_structure": "one from the Crystallography Open Database (Avtamonova et al., Izvestiya Akademii Nauk SSSR, Neorganicheskie Materialy, 1988), to which we added H by geometry"}, "notes_on_the_results": {"notes": ["Band gap in LAK, by VASP, on the structure that r²SCAN gave: 3.63 eV, indirect, from Γ to the zone-boundary point k = (0.5, 0.5, 0). The least direct gap is 3.68 eV, at Γ. Here k is in the reciprocal axes of the conventional cell.", "Band gap in r²SCAN itself, by our DFT code in the ground state: 3.53 eV, indirect, from Γ to the zone-boundary point k = (0.5, 0.5, 0)."]}, "run_times": {"this_calculation": ["VASP, LAK ground state and band-edge search (48 atoms, 3×3×3 k-mesh): 54 min on 16 vCPUs (Intel Xeon)."]}}